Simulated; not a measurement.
{"formula": "Ti6Ga2N", "space_group": "I4/mmm", "property": "electric field gradients and quadrupole couplings", "method": {"name": "r²SCAN", "program": "dft", "known_error": "In our tests on 74 crystals, none a known magnet or with a U, 83 quadrupole couplings lay typically 10% from the measured ones, but small ones can be far off, and in four salts with nearly degenerate d orbitals Fe's Mössbauer splittings were mostly 1.6 to 3 times too large."}, "notes": ["The gradients are for atoms at rest. Vzz is the tensor's principal value of largest size. A coupling is the size of eQVzz/h, for the isotope's tabulated quadrupole moment Q (Stone, IAEA, INDC(NDS)-0833, 2021). A site's number counts its element's sites in the structure's order.", "The gradients are those of the magnetic state, whose order, uneven filling of the orbitals or slight distortion can give a site a gradient or an asymmetry that the structure's symmetry forbids. Where it makes a site's atoms differ, the largest is given. An NQR line leaves out the hyperfine field of that order, which would split it."], "caution": "Some of these results are doubtful; see the notes after them.", "structure": {"cell": {"a": 5.896, "c": 7.666}, "sites": [["Ti", "4e", 0, 0, 0.2703], ["Ti", "8h", 0.2486, 0.2486, 0], ["Ga", "4d", 0, 0.5, 0.25], ["N", "2a", 0, 0, 0]], "relaxed_in": "r²SCAN", "starting_structure": "a calculated one from the Alexandria database"}, "values": {"sites": {"Ti1": {"Vzz_1e21_V_per_m2": -7.09, "asymmetry": 0.0, "isotope": "49Ti", "quadrupole_coupling_size_MHz": 42.4, "highest_NQR_line_MHz": 9.08}, "Ti2": {"Vzz_1e21_V_per_m2": -7.93, "asymmetry": 0.31, "isotope": "49Ti", "quadrupole_coupling_size_MHz": 47.4, "highest_NQR_line_MHz": 10.0}, "Ga": {"Vzz_1e21_V_per_m2": -0.36, "asymmetry": 0.0, "Vzz_axis": "along c", "isotope": "69Ga", "quadrupole_coupling_size_MHz": 1.5, "highest_NQR_line_MHz": 0.748}, "N": {"Vzz_1e21_V_per_m2": -0.1, "asymmetry": 0.0, "isotope": "14N", "quadrupole_coupling_size_MHz": 0.051, "highest_NQR_line_MHz": 0.038}}}, "ground_state": {"method": "r²SCAN", "program": "dft", "energy_above_hull_meV_per_atom": 62, "magnetic_order": "antiferromagnetic"}, "notes_on_the_results": {"notes": ["By Löwdin's projections, Ga's p orbital along the axis of Vzz holds 0.94 electrons, and the two across it 0.98 each on average. These counts move charge from anions to cations, so they compare only between sites with like neighbours, and to about 0.03 electron. In our tests an imbalance of under 0.2 electron followed the gradient poorly.", "At Ti1, Ti2 and N, a coarser mesh of k-points may change the gradient by up to a quarter, or by 0.04 × 10²¹ V/m² where it is small.", "The remaining notes are on the crystal's structure and ground state.", "Only some starts reach its moments, and DFT often gives such a metal moments that the real one lacks, so this one's may not be real."]}, "run_times": {"this_property": ["r²SCAN single point with electric field gradients, 2 runs (18 atoms, spin-polarised): 56 s (360 k-points) and 99 s (720 k-points) on 16 vCPUs (AMD EPYC).", "r²SCAN single point (18 atoms, 360 k-points, spin-polarised): 58 s on 16 vCPUs (AMD EPYC).", "Together these used 57 vCPU-minutes."]}}